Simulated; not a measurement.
{"formula": "K3Co2F7", "space_group": "C2", "property": "surface energy and band edges", "of": {"face": "(3 1 1)", "termination": "KF, with Co at 0.92 Å and 2 F at 1.60 Å beneath it as cut"}, "method": {"name": "r²SCAN+U (U = 2.3 eV on Co) on a slab, with HSE06 for the band edges that are marked so", "program": "dft", "known_error": "Magnets with a gap are untested, and on ten faces of other crystals ionisation energies were on average 0.8 eV too low in r²SCAN and 0.4 eV off in HSE06, and up to 1.7 and 1.1 too low. No slab in those tests had a U."}, "notes": ["The slab was started in the crystal's magnetic order, and no other was tried at the face.", "The band edges are the crystal's own, and leave out the face's states in the gap.", "The moments are sizes, for each element's outermost atoms, however deep those lie. Each is within a sphere whose radius is about 0.4 of its atom's shortest bond, so a change in that bond at the face changes the value by that alone.", "The cut isn't flat, but goes round some atoms.", "The cut breaks 26.0 K–F (2.61 to 2.91 Å) and 5.8 Co–F (2.03 Å) bonds per nm², for the two new faces together.", "The slab is bare and stoichiometric. A learned potential (PET-OMat) chose its cut and starting positions, from which r²SCAN+U relaxed it, with its middle held. A reconstruction may have been missed.", "The remaining notes are on the crystal's structure and ground state.", "In our tests on five chlorides and bromides, the gap in r²SCAN with a U was up to 1.5 eV too narrow. We have tested no fluoride, whose gap may be several eV too narrow.", "r²SCAN+U can choose the wrong magnetic order, or give one to a crystal that really has none.", "With a U, an order of the d orbitals can distort a crystal far more than it really does."], "caution": "Some of these results are doubtful; see the notes after them.", "values": {"surface_energy_J_per_m2": 0.61, "ionisation_energy_eV": 5.84, "electron_affinity_eV": 1.93, "ionisation_energy_hse06_eV": 6.36, "electron_affinity_hse06_eV": 1.26, "gap_at_face_eV": 3.59, "filled_surface_states_above_valence_top_eV": 0.16, "empty_surface_states_below_conduction_bottom_eV": 0.16, "tensile_surface_stress_averaged_over_directions_N_per_m": 0.2, "outer_atoms_move_out_from_slab_middle_A": {"K": -0.08, "F": -0.19}, "moment_within_spheres_of_topmost_atoms_μB": {"Co": 2.53}, "their_moment_within_spheres_in_the_crystal_μB": {"Co": 2.62}}, "structure": {"cell": {"a": 21.519, "b": 4.065, "c": 4.065, "beta": 100.87}, "sites": [["K", "2a", 0, 0, 0], ["K", "4c", 0.1844, 0.0068, 0.1819], ["Co", "4c", 0.0967, 0.5039, 0.5972], ["F", "2b", 0, 0.5075, 0.5], ["F", "4c", 0.0951, 0.0037, 0.5958], ["F", "4c", 0.0951, 0.5034, 0.096], ["F", "4c", 0.1923, 0.5004, 0.6957]], "relaxed_in": "r²SCAN+U (U = 2.3 eV on Co)", "starting_structure": "a calculated one from the Materials Project", "slab": {"atoms": 96, "thickness_A": 20.2, "surface_cell": {"a": 5.75, "b": 12.37, "gamma": 76.5}}}, "ground_state": {"method": "r²SCAN+U", "program": "dft", "energy_above_hull_meV_per_atom": 0, "magnetic_order": "antiferromagnetic"}, "notes_on_the_results": {"notes": ["Relaxing forms new Co–F bonds of 2.04 Å in place of severed ones.", "It moves F atoms by up to 2.8 Å, so the values are of a face that has rearranged, and may no longer end as it was cut.", "In HSE06 the crystal and the slab may have their open shells in different states, so its band edges are less sure.", "In the slab's middle, the orbitals that have a U started from the crystal's own filling. Near its faces they went on from a thinner slab's, which had started from that too. The free atoms were slightly shaken. Some or all of the outer Co ions ended in another filling than the crystal's. The outer ions' other fillings weren't searched, and one may lie lower.", "The remaining notes are on the crystal's structure and ground state.", "The crystal's structure is within 0.1 Å of space group I4/mmm.", "The crystal's relaxation began in space group I4/mmm with 12 atoms in the primitive cell, and didn't keep that symmetry."]}, "run_times": {"this_property": ["The learned potential PET-OMat, first guess at the structure, which DFT may not use (24 atoms): 8 s on 4 vCPUs (AMD EPYC).", "The learned potential PET-OMat, screening and relaxations of candidate slabs, 5 runs: from 7 s (at most 96 atoms) to 7.0 min (at most 96 atoms, 9 faces) on 16 vCPUs (AMD EPYC), summing to 17 min.", "r²SCAN+U relaxation in a fixed cell, 9 runs (spin-polarised): from 32 s (24 atoms, 9 k-points, cell with vacuum, 5 steps) to 9.8 min (72 atoms, 6 k-points, cell with vacuum, 7 steps) on 16 vCPUs (AMD EPYC), summing to 34 min.", "r²SCAN+U single point, 12 runs (spin-polarised): from 16 s (24 atoms, 9 k-points, cell with vacuum) to 6.7 min (216 atoms, 3 k-points, cell with vacuum) on 16 vCPUs (AMD EPYC), summing to 19 min.", "r²SCAN+U single point with band energies, 4 runs (spin-polarised): from 13 s (24 atoms, 24 k-points, bands at 1 k-point) to 17 min (216 atoms, 3 k-points, bands at 11 k-points, cell with vacuum) on 16 vCPUs (AMD EPYC), summing to 25 min.", "HSE06 single point with band energies (24 atoms, 24 k-points, bands at 5 k-points, spin-polarised): 2.1 min on 16 vCPUs (AMD EPYC).", "HSE06 single point (24 atoms, 9 k-points, spin-polarised, cell with vacuum): 26 min on 16 vCPUs (AMD EPYC).", "HSE06 single point (72 atoms, 3 k-points, spin-polarised, cell with vacuum): 72 min on 32 vCPUs (AMD EPYC).", "HSE06 single point, out of memory (144 atoms, 2 k-points, spin-polarised, cell with vacuum): 16 s on 16 vCPUs (AMD EPYC).", "Together these used 71 vCPU-hours.", "These runs were for 3 cuts of its faces together."]}}